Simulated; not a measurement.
{"formula": "Ag3InTiSe4", "space_group": "P-43m", "property": "band gap", "method": {"name": "HSE06, without phonons or spin–orbit coupling, but for the values that name the coupling", "program": "dft", "known_error": "In our tests on nine compounds of Cu with an early transition metal, HSE06 was usually too wide, by 0.3 eV on average, and in two such oxides of Ag it was within 0.25."}, "structure": {"cell": {"a": 6.29}, "sites": [["Ag", "3c", 0, 0.5, 0.5], ["In", "1a", 0, 0, 0], ["Ti", "1b", 0.5, 0.5, 0.5], ["Se", "4e", 0.2763, 0.2763, 0.2763]], "relaxed_in": "r²SCAN+rVV10", "starting_structure": "a calculated one from the Open Quantum Materials Database"}, "values": {"band_gap_eV": 2.15, "gap_type": "indirect", "valence_top_at": "R", "conduction_bottom_at": "X", "least_direct_gap_eV": 2.43, "least_direct_gap_at": "X", "band_gap_with_spin_orbit_eV": 2.13}, "ground_state": {"method": "r²SCAN+rVV10", "program": "dft", "energy_above_hull_meV_per_atom": 162, "band_gap_eV": 1.47, "magnetic_order": "none"}, "notes_on_the_results": {"notes": ["The gap with spin–orbit coupling is HSE06's, less the 0.02 eV that the coupling takes from the gap in r²SCAN on this structure."]}, "run_times": {"this_property": ["HSE06 single point with band energies (9 atoms, 54 k-points, bands at 3 k-points): 19 s on 16 vCPUs (AMD EPYC).", "r²SCAN single point, 2 runs (9 atoms): 9 s (54 k-points) and 14 s (256 k-points) on 4 vCPUs (AMD EPYC).", "r²SCAN single point with band energies, 2 runs (9 atoms, 54 k-points): 9 s (bands at 6 k-points) and 11 s (bands at 19 k-points) on 4 vCPUs (AMD EPYC).", "r²SCAN+SOC single point with band energies (9 atoms, 54 k-points, with a search for the band edges over many further k-points): 27 s on 16 vCPUs (AMD EPYC).", "Together these used 15 vCPU-minutes.", "Of these, the runs added for a study of the band edges with spin–orbit coupling (methods run: r²SCAN, r²SCAN+SOC) used 10 vCPU-minutes.", "A calculation may also rest on runs that weren't added for it."]}}